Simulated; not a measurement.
{"material": "amorphous LuNbO₄ on 4H-SiC", "family": "amorphous insulators on GaN and silicon carbide", "design": {"channel": "4H-SiC", "host": "Nb", "guest": "Lu", "share": 0.5, "nitrogen": 0}, "what": "one periodic stack of amorphous LuNbO₄ and 4H-SiC(0001), with two interfaces", "formula": "Lu15Nb15C120H24O72Si120", "method": "Quenched from the melt with the learned potential PET-MAD, and partly relaxed in r²SCAN with the channel's inner planes held. The barriers use this stack's line-up, HSE06 edges for the channel, and dielectric-dependent PBE0 edges for the vibrating glass. The channel is two mirrored halves, whose backs are capped with hydrogen and face each other across a gap.", "check_against_measurements": {"summary": "Barriers for holes were compared with 18 photoemission values from three groups, mostly of simple oxides on GaN. A change of insulator within one group's values was 0.63 eV off, against 1.03 eV for predicting no change, but among the metal oxides alone it was hardly better than predicting no change. Barriers for electrons failed the same check (1.6 eV off, no better than no change), and oxynitrides, the interface's own dipole and the other properties are unchecked.", "properties": {"barrier for holes": {"bar": "missed, with an error in a change of 0.63 eV, where 0.5 was allowed and predicting no change gives 1.03", "least_change_taken_as_resolved": "0.65 eV"}}, "failed": {"barrier for electrons": "an error in a change of 1.63 eV, against a bar of 0.50 and 1.60 for predicting no change"}}, "known_limit": "Against 12 measured cases on GaN and SiC, ten of this method's conduction edges were within about 0.8 eV, as often high as low. MgO's was about 3 eV too low, and that of an oxide of Al and Ti 1.5 eV too high. So a change in the barrier for electrons between insulators was no better than predicting none.", "caveats": ["By our own rule, a cell is partly crystallised if its cations' strongest Bragg peak is over half a perfect crystal's. Glassy ones have 0.15 to 0.4 of it, and some lie between.", "The hybrid's gaps of these glasses can miss those of real films by about 2 eV either way. Silica's is 9.9 eV against a measured 8.9 (Afanas'ev and Stesmans, 2000), and MgO's barriers on GaN are 2.3 eV for holes and 0.1 for electrons, against a measured 1.2 and 2.8 (Supardan and colleagues, 2019)."], "quench_ps": 13.8, "partly_crystallised": false, "strongest_bragg_peak_of_the_cations": 0.381, "barriers_ev": {"electrons": -0.325, "holes": 2.584}, "r2scan_gap_at_one_k_point_ev": 1.736, "largest_force_left_ev_angstrom": 0.08, "structure_from_learned_potential": {"lattice_angstrom": [[9.228, 5.328, 0.0], [-9.228, 5.328, 0.0], [0.0, 0.0, 44.394]], "sites_fractional": [["Si", 0.0015, 0.5044, 0.619], ["Si", 0.1669, 0.8362, 0.6182], ["Si", 0.9981, 0.0008, 0.6166], ["Si", 0.1673, 0.3362, 0.6174], ["Si", 0.3324, 0.6669, 0.6161], ["Si", 0.3287, 0.1687, 0.6189], ["Si", 0.5, 0.5013, 0.6183], ["Si", 0.6648, 0.8341, 0.6181], ["Si", 0.4998, 0.0027, 0.6165], ["Si", 0.6702, 0.3352, 0.6189], ["Si", 0.8335, 0.6674, 0.6188], ["Si", 0.8289, 0.1632, 0.6177], ["C", 0.1669, 0.6687, 0.6033], ["C", 0.3329, 0.0039, 0.604], ["C", 0.1648, 0.1689, 0.603], ["C", 0.334, 0.5008, 0.6031], ["C", 0.499, 0.8342, 0.6031], ["C", 0.4999, 0.3339, 0.6049], ["C", 0.6658, 0.6679, 0.6042], ["C", 0.8307, 0.9985, 0.6032], ["C", 0.6662, 0.1681, 0.603], ["C", 0.8349, 0.5019, 0.6036], ["C", 0.9996, 0.8345, 0.6038], ["C", 0.9985, 0.334, 0.6045], ["Si", 0.1662, 0.6668, 0.5608], ["Si", 0.3332, 0.001, 0.5611], ["Si", 0.1664, 0.1672, 0.5606], ["Si", 0.3335, 0.4998, 0.5605], ["Si", 0.4999, 0.8334, 0.5605], ["Si", 0.5001, 0.3334, 0.5615], ["Si", 0.6665, 0.6668, 0.5612], ["Si", 0.8327, 0.9995, 0.5607], ["Si", 0.6667, 0.1674, 0.5607], ["Si", 0.8337, 0.5003, 0.5612], ["Si", 0.9997, 0.8331, 0.561], ["Si", 0.9995, 0.3335, 0.5613], ["C", 0.1667, 0.5, 0.5465], ["C", 0.3333, 0.8333, 0.5465], ["C", 0.1667, 1.0, 0.5465], ["C", 0.3333, 0.3333, 0.5465], ["C", 0.5, 0.6667, 0.5465], ["C", 0.5, 0.1667, 0.5465], ["C", 0.6667, 0.5, 0.5465], ["C", 0.8333, 0.8333, 0.5465], ["C", 0.6667, 1.0, 0.5465], ["C", 0.8333, 0.3333, 0.5465], ["C", 0.0, 0.6667, 0.5465], ["C", 0.0, 0.1667, 0.5465], ["Si", 0.1667, 0.5, 0.5039], ["Si", 0.3333, 0.8333, 0.5039], ["Si", 0.1667, 1.0, 0.5039], ["Si", 0.3333, 0.3333, 0.5039], ["Si", 0.5, 0.6667, 0.5039], ["Si", 0.5, 0.1667, 0.5039], ["Si", 0.6667, 0.5, 0.5039], ["Si", 0.8333, 0.8333, 0.5039], ["Si", 0.6667, 1.0, 0.5039], ["Si", 0.8333, 0.3333, 0.5039], ["Si", 0.0, 0.6667, 0.5039], ["Si", 0.0, 0.1667, 0.5039], ["C", 0.1667, 0.6667, 0.4897], ["C", 0.3333, 0.0, 0.4897], ["C", 0.1667, 0.1667, 0.4897], ["C", 0.3333, 0.5, 0.4897], ["C", 0.5, 0.8333, 0.4897], ["C", 0.5, 0.3333, 0.4897], ["C", 0.6667, 0.6667, 0.4897], ["C", 0.8333, 0.0, 0.4897], ["C", 0.6667, 0.1667, 0.4897], ["C", 0.8333, 0.5, 0.4897], ["C", 0.0, 0.8333, 0.4897], ["C", 0.0, 0.3333, 0.4897], ["Si", 0.1667, 0.6667, 0.4471], ["Si", 0.3333, 0.0, 0.4471], ["Si", 0.1667, 0.1667, 0.4471], ["Si", 0.3333, 0.5, 0.4471], ["Si", 0.5, 0.8333, 0.4471], ["Si", 0.5, 0.3333, 0.4471], ["Si", 0.6667, 0.6667, 0.4471], ["Si", 0.8333, 0.0, 0.4471], ["Si", 0.6667, 0.1667, 0.4471], ["Si", 0.8333, 0.5, 0.4471], ["Si", 0.0, 0.8333, 0.4471], ["Si", 0.0, 0.3333, 0.4471], ["C", 1.0, 0.5, 0.4331], ["C", 0.1667, 0.8333, 0.4331], ["C", 0.0, 0.0, 0.4331], ["C", 0.1667, 0.3333, 0.4331], ["C", 0.3333, 0.6667, 0.4331], ["C", 0.3333, 0.1667, 0.4331], ["C", 0.5, 0.5, 0.4331], ["C", 0.6667, 0.8333, 0.4331], ["C", 0.5, 1.0, 0.4331], ["C", 0.6667, 0.3333, 0.4331], ["C", 0.8333, 0.6667, 0.4331], ["C", 0.8333, 0.1667, 0.4331], ["Si", 1.0, 0.5, 0.3904], ["Si", 0.1667, 0.8333, 0.3904], ["Si", 0.0, 0.0, 0.3904], ["Si", 0.1667, 0.3333, 0.3904], ["Si", 0.3333, 0.6667, 0.3904], ["Si", 0.3333, 0.1667, 0.3904], ["Si", 0.5, 0.5, 0.3904], ["Si", 0.6667, 0.8333, 0.3904], ["Si", 0.5, 1.0, 0.3904], ["Si", 0.6667, 0.3333, 0.3904], ["Si", 0.8333, 0.6667, 0.3904], ["Si", 0.8333, 0.1667, 0.3904], ["C", 0.1667, 0.6667, 0.3762], ["C", 0.3333, 0.0, 0.3762], ["C", 0.1667, 0.1667, 0.3762], ["C", 0.3333, 0.5, 0.3762], ["C", 0.5, 0.8333, 0.3762], ["C", 0.5, 0.3333, 0.3762], ["C", 0.6667, 0.6667, 0.3762], ["C", 0.8333, 0.0, 0.3762], ["C", 0.6667, 0.1667, 0.3762], ["C", 0.8333, 0.5, 0.3762], ["C", 0.0, 0.8333, 0.3762], ["C", 0.0, 0.3333, 0.3762], ["H", 0.1667, 0.6667, 0.3521], ["H", 0.3333, 0.0, 0.3521], ["H", 0.1667, 0.1667, 0.3521], ["H", 0.3333, 0.5, 0.3521], ["H", 0.5, 0.8333, 0.3521], ["H", 0.5, 0.3333, 0.3521], ["H", 0.6667, 0.6667, 0.3521], ["H", 0.8333, 0.0, 0.3521], ["H", 0.6667, 0.1667, 0.3521], ["H", 0.8333, 0.5, 0.3521], ["H", 0.0, 0.8333, 0.3521], ["H", 0.0, 0.3333, 0.3521], ["Si", 0.9991, 0.5042, 0.9989], ["Si", 0.1653, 0.8319, 0.0022], ["Si", 0.9983, 0.0031, 0.0001], ["Si", 0.168, 0.3378, 0.998], ["Si", 0.3354, 0.6672, 0.9993], ["Si", 0.3271, 0.1636, 0.9995], ["Si", 0.5, 0.5025, 0.999], ["Si", 0.6689, 0.8414, 0.9999], ["Si", 0.4923, 0.0043, 0.9993], ["Si", 0.6659, 0.3335, 0.9974], ["Si", 0.8308, 0.67, 0.0016], ["Si", 0.8332, 0.1681, 0.9992], ["C", 0.1665, 0.6654, 0.014], ["C", 0.3288, 0.0001, 0.0152], ["C", 0.1644, 0.1691, 0.0135], ["C", 0.3336, 0.5017, 0.0143], ["C", 0.4994, 0.8381, 0.0132], ["C", 0.4984, 0.3322, 0.0124], ["C", 0.6661, 0.6717, 0.0138], ["C", 0.8341, 0.0042, 0.0146], ["C", 0.6649, 0.1671, 0.0129], ["C", 0.8315, 0.5018, 0.0135], ["C", 0.9992, 0.8359, 0.0145], ["C", 0.9988, 0.3368, 0.0127], ["Si", 0.1666, 0.6656, 0.0567], ["Si", 0.333, 0.0002, 0.0572], ["Si", 0.1664, 0.1675, 0.0563], ["Si", 0.3332, 0.5001, 0.0563], ["Si", 0.5, 0.8342, 0.0562], ["Si", 0.4997, 0.3329, 0.0557], ["Si", 0.6662, 0.6675, 0.0566], ["Si", 0.8335, 0.001, 0.0569], ["Si", 0.6663, 0.1667, 0.056], ["Si", 0.8328, 0.4997, 0.0564], ["Si", 0.9999, 0.8342, 0.0571], ["Si", 1.0, 0.3342, 0.0559], ["C", 0.1667, 0.5, 0.0708], ["C", 0.3333, 0.8333, 0.0708], ["C", 0.1667, 1.0, 0.0708], ["C", 0.3333, 0.3333, 0.0708], ["C", 0.5, 0.6667, 0.0708], ["C", 0.5, 0.1667, 0.0708], ["C", 0.6667, 0.5, 0.0708], ["C", 0.8333, 0.8333, 0.0708], ["C", 0.6667, 1.0, 0.0708], ["C", 0.8333, 0.3333, 0.0708], ["C", 0.0, 0.6667, 0.0708], ["C", 0.0, 0.1667, 0.0708], ["Si", 0.1667, 0.5, 0.1134], ["Si", 0.3333, 0.8333, 0.1134], ["Si", 0.1667, 1.0, 0.1134], ["Si", 0.3333, 0.3333, 0.1134], ["Si", 0.5, 0.6667, 0.1134], ["Si", 0.5, 0.1667, 0.1134], ["Si", 0.6667, 0.5, 0.1134], ["Si", 0.8333, 0.8333, 0.1134], ["Si", 0.6667, 1.0, 0.1134], ["Si", 0.8333, 0.3333, 0.1134], ["Si", 0.0, 0.6667, 0.1134], ["Si", 0.0, 0.1667, 0.1134], ["C", 0.1667, 0.6667, 0.1276], ["C", 0.3333, 0.0, 0.1276], ["C", 0.1667, 0.1667, 0.1276], ["C", 0.3333, 0.5, 0.1276], ["C", 0.5, 0.8333, 0.1276], ["C", 0.5, 0.3333, 0.1276], ["C", 0.6667, 0.6667, 0.1276], ["C", 0.8333, 0.0, 0.1276], ["C", 0.6667, 0.1667, 0.1276], ["C", 0.8333, 0.5, 0.1276], ["C", 0.0, 0.8333, 0.1276], ["C", 0.0, 0.3333, 0.1276], ["Si", 0.1667, 0.6667, 0.1702], ["Si", 0.3333, 0.0, 0.1702], ["Si", 0.1667, 0.1667, 0.1702], ["Si", 0.3333, 0.5, 0.1702], ["Si", 0.5, 0.8333, 0.1702], ["Si", 0.5, 0.3333, 0.1702], ["Si", 0.6667, 0.6667, 0.1702], ["Si", 0.8333, 0.0, 0.1702], ["Si", 0.6667, 0.1667, 0.1702], ["Si", 0.8333, 0.5, 0.1702], ["Si", 0.0, 0.8333, 0.1702], ["Si", 0.0, 0.3333, 0.1702], ["C", 1.0, 0.5, 0.1842], ["C", 0.1667, 0.8333, 0.1842], ["C", 0.0, 0.0, 0.1842], ["C", 0.1667, 0.3333, 0.1842], ["C", 0.3333, 0.6667, 0.1842], ["C", 0.3333, 0.1667, 0.1842], ["C", 0.5, 0.5, 0.1842], ["C", 0.6667, 0.8333, 0.1842], ["C", 0.5, 1.0, 0.1842], ["C", 0.6667, 0.3333, 0.1842], ["C", 0.8333, 0.6667, 0.1842], ["C", 0.8333, 0.1667, 0.1842], ["Si", 1.0, 0.5, 0.2269], ["Si", 0.1667, 0.8333, 0.2269], ["Si", 0.0, 0.0, 0.2269], ["Si", 0.1667, 0.3333, 0.2269], ["Si", 0.3333, 0.6667, 0.2269], ["Si", 0.3333, 0.1667, 0.2269], ["Si", 0.5, 0.5, 0.2269], ["Si", 0.6667, 0.8333, 0.2269], ["Si", 0.5, 1.0, 0.2269], ["Si", 0.6667, 0.3333, 0.2269], ["Si", 0.8333, 0.6667, 0.2269], ["Si", 0.8333, 0.1667, 0.2269], ["C", 0.1667, 0.6667, 0.2411], ["C", 0.3333, 0.0, 0.2411], ["C", 0.1667, 0.1667, 0.2411], ["C", 0.3333, 0.5, 0.2411], ["C", 0.5, 0.8333, 0.2411], ["C", 0.5, 0.3333, 0.2411], ["C", 0.6667, 0.6667, 0.2411], ["C", 0.8333, 0.0, 0.2411], ["C", 0.6667, 0.1667, 0.2411], ["C", 0.8333, 0.5, 0.2411], ["C", 0.0, 0.8333, 0.2411], ["C", 0.0, 0.3333, 0.2411], ["H", 0.1667, 0.6667, 0.2652], ["H", 0.3333, 0.0, 0.2652], ["H", 0.1667, 0.1667, 0.2652], ["H", 0.3333, 0.5, 0.2652], ["H", 0.5, 0.8333, 0.2652], ["H", 0.5, 0.3333, 0.2652], ["H", 0.6667, 0.6667, 0.2652], ["H", 0.8333, 0.0, 0.2652], ["H", 0.6667, 0.1667, 0.2652], ["H", 0.8333, 0.5, 0.2652], ["H", 0.0, 0.8333, 0.2652], ["H", 0.0, 0.3333, 0.2652], ["Nb", 0.6062, 0.9522, 0.6834], ["O", 0.2825, 0.2416, 0.7657], ["O", 0.6827, 0.3411, 0.6554], ["O", 0.1733, 0.8367, 0.6544], ["O", 0.8443, 0.6816, 0.9636], ["O", 0.9539, 0.9299, 0.7614], ["O", 0.4944, 0.5039, 0.6559], ["Nb", 0.2072, 0.7231, 0.7754], ["O", 0.302, 0.1294, 0.9632], ["O", 0.0135, 0.51, 0.6559], ["O", 0.6933, 0.0521, 0.9092], ["O", 0.4649, 0.7041, 0.9038], ["Nb", 0.1829, 0.249, 0.8129], ["O", 0.0478, 0.5369, 0.7785], ["Lu", 0.8959, 0.0821, 0.7453], ["O", 0.1587, 0.7649, 0.7366], ["Lu", 0.184, 0.0045, 0.7586], ["O", 0.2872, 0.332, 0.7047], ["O", 0.9912, 0.1568, 0.907], ["O", 0.4892, 0.5821, 0.7155], ["Lu", 0.5064, 0.8611, 0.9366], ["O", 0.5205, 0.5319, 0.7687], ["O", 0.6567, 0.5115, 0.8549], ["Nb", 0.0661, 0.3081, 0.8761], ["O", 0.5832, 0.2162, 0.8678], ["O", 0.4608, 0.459, 0.898], ["Nb", 0.8565, 0.0028, 0.9322], ["O", 0.4462, 0.6542, 0.8411], ["O", 0.4366, 0.8309, 0.702], ["Nb", 0.6371, 0.2137, 0.7423], ["O", 0.4633, 0.0046, 0.9626], ["Nb", 0.6751, 0.1154, 0.8674], ["O", 0.1898, 0.2375, 0.8599], ["Nb", 0.5599, 0.8244, 0.8215], ["O", 0.7092, 0.3711, 0.7729], ["O", 0.5414, 0.3368, 0.7229], ["Nb", 0.1385, 0.1398, 0.6823], ["O", 0.7578, 0.1244, 0.83], ["Lu", 0.8281, 0.3216, 0.932], ["O", 0.7893, 0.8426, 0.9093], ["Nb", 0.6758, 0.7236, 0.7478], ["O", 0.3334, 0.1265, 0.9023], ["O", 0.7867, 0.6595, 0.7839], ["O", 0.3385, 0.87, 0.9101], ["Lu", 0.4274, 0.3006, 0.8692], ["O", 0.1903, 0.5243, 0.7037], ["O", 0.9992, 0.1845, 0.7042], ["O", 0.156, 0.8169, 0.965], ["O", 0.6834, 0.8693, 0.9629], ["O", 0.3909, 0.7718, 0.7905], ["Lu", 0.8814, 0.5686, 0.7519], ["O", 0.8406, 0.1665, 0.9616], ["O", 0.1523, 0.8374, 0.7938], ["Nb", 0.3354, 0.516, 0.6832], ["O", 0.7227, 0.8426, 0.8422], ["O", 0.1853, 0.4767, 0.8953], ["O", 0.1747, 0.3468, 0.962], ["O", 0.6831, 0.3312, 0.961], ["Lu", 0.3486, 0.4952, 0.9338], ["Lu", 0.63, 0.4628, 0.8077], ["Lu", 0.8906, 0.8593, 0.8093], ["O", 0.0717, 0.3462, 0.8327], ["O", 0.4527, 0.0873, 0.7531], ["O", 0.8244, 0.6605, 0.655], ["O", 0.5086, 0.9974, 0.6535], ["O", 0.7054, 0.8807, 0.7238], ["O", 0.8194, 0.4167, 0.7162], ["Lu", 0.3136, 0.7166, 0.8748], ["O", 0.8131, 0.1488, 0.6542], ["Lu", 0.209, 0.7297, 0.6879], ["Lu", 0.8943, 0.3098, 0.8008], ["O", 0.5044, 0.9208, 0.8521], ["O", 0.1813, 0.3465, 0.6553], ["Nb", 0.4134, 0.3835, 0.7393], ["O", 0.1111, 0.056, 0.8117], ["O", 0.8728, 0.2954, 0.8807], ["O", 0.5077, 0.5131, 0.9633], ["O", 0.7745, 0.6547, 0.7245], ["Lu", 0.6198, 0.6665, 0.8797], ["Lu", 0.6846, 0.5006, 0.6838], ["O", 0.3478, 0.6732, 0.9625], ["O", 0.9794, 0.9961, 0.9628], ["Nb", 0.9823, 0.6875, 0.9381], ["O", 0.8341, 0.452, 0.8261], ["O", 0.688, 0.1319, 0.7069], ["O", 0.3921, 0.336, 0.8198], ["O", 0.3006, 0.1682, 0.6555], ["O", 0.6535, 0.8428, 0.6555], ["O", 0.7616, 0.1628, 0.7641], ["O", 0.6807, 0.8383, 0.785], ["O", 0.0409, 0.2359, 0.7818], ["Nb", 0.2833, 0.9957, 0.9312], ["Nb", 0.9019, 0.5773, 0.859], ["O", 0.8848, 0.5481, 0.9066], ["O", 0.0799, 0.8598, 0.9164], ["O", 0.1597, 0.035, 0.7119], ["O", 0.923, 0.7481, 0.8469], ["O", 0.9912, 0.5188, 0.9605], ["Lu", 0.91, 0.3235, 0.6849], ["O", 0.0944, 0.6294, 0.8595], ["O", 0.3306, 0.654, 0.6538], ["O", 0.0035, 0.0135, 0.6537]]}, "structure_after_r2scan": {"lattice_angstrom": [[9.228, 5.328, 0.0], [-9.228, 5.328, 0.0], [0.0, 0.0, 44.394]], "sites_fractional": [["Si", 0.0016, 0.5025, 0.6191], ["Si", 0.1677, 0.834, 0.6182], ["Si", 0.9991, 0.9988, 0.6169], ["Si", 0.1662, 0.3315, 0.617], ["Si", 0.3321, 0.6631, 0.6161], ["Si", 0.3298, 0.166, 0.618], ["Si", 0.4993, 0.4989, 0.6164], ["Si", 0.6653, 0.8327, 0.6177], ["Si", 0.4999, 0.0011, 0.6162], ["Si", 0.6683, 0.3346, 0.6188], ["Si", 0.8341, 0.667, 0.6183], ["Si", 0.8295, 0.1632, 0.6179], ["C", 0.1671, 0.6666, 0.6035], ["C", 0.3333, 0.0014, 0.6037], ["C", 0.165, 0.166, 0.6028], ["C", 0.3324, 0.4976, 0.6027], ["C", 0.4987, 0.8322, 0.6033], ["C", 0.4991, 0.3318, 0.604], ["C", 0.6661, 0.6669, 0.6037], ["C", 0.8319, 0.9981, 0.6035], ["C", 0.6663, 0.1675, 0.6033], ["C", 0.835, 0.5006, 0.6039], ["C", 0.0005, 0.8332, 0.6037], ["C", 0.9989, 0.3327, 0.6046], ["Si", 0.1662, 0.6665, 0.5609], ["Si", 0.3333, 0.0005, 0.5609], ["Si", 0.1664, 0.1666, 0.5605], ["Si", 0.3329, 0.4992, 0.5603], ["Si", 0.4998, 0.833, 0.5605], ["Si", 0.4999, 0.3327, 0.5611], ["Si", 0.6668, 0.6669, 0.5609], ["Si", 0.833, 0.9994, 0.5608], ["Si", 0.6667, 0.1674, 0.5608], ["Si", 0.8339, 0.5001, 0.5613], ["Si", 1.0, 0.833, 0.561], ["Si", 0.9995, 0.3332, 0.5612], ["C", 0.1667, 0.5, 0.5465], ["C", 0.3333, 0.8333, 0.5465], ["C", 0.1667, 1.0, 0.5465], ["C", 0.3333, 0.3333, 0.5465], ["C", 0.5, 0.6667, 0.5465], ["C", 0.5, 0.1667, 0.5465], ["C", 0.6667, 0.5, 0.5465], ["C", 0.8333, 0.8333, 0.5465], ["C", 0.6667, 1.0, 0.5465], ["C", 0.8333, 0.3333, 0.5465], ["C", 0.0, 0.6667, 0.5465], ["C", 0.0, 0.1667, 0.5465], ["Si", 0.1667, 0.5, 0.5039], ["Si", 0.3333, 0.8333, 0.5039], ["Si", 0.1667, 1.0, 0.5039], ["Si", 0.3333, 0.3333, 0.5039], ["Si", 0.5, 0.6667, 0.5039], ["Si", 0.5, 0.1667, 0.5039], ["Si", 0.6667, 0.5, 0.5039], ["Si", 0.8333, 0.8333, 0.5039], ["Si", 0.6667, 1.0, 0.5039], ["Si", 0.8333, 0.3333, 0.5039], ["Si", 0.0, 0.6667, 0.5039], ["Si", 0.0, 0.1667, 0.5039], ["C", 0.1667, 0.6667, 0.4897], ["C", 0.3333, 0.0, 0.4897], ["C", 0.1667, 0.1667, 0.4897], ["C", 0.3333, 0.5, 0.4897], ["C", 0.5, 0.8333, 0.4897], ["C", 0.5, 0.3333, 0.4897], ["C", 0.6667, 0.6667, 0.4897], ["C", 0.8333, 0.0, 0.4897], ["C", 0.6667, 0.1667, 0.4897], ["C", 0.8333, 0.5, 0.4897], ["C", 0.0, 0.8333, 0.4897], ["C", 0.0, 0.3333, 0.4897], ["Si", 0.1667, 0.6667, 0.4471], ["Si", 0.3333, 0.0, 0.4471], ["Si", 0.1667, 0.1667, 0.4471], ["Si", 0.3333, 0.5, 0.4471], ["Si", 0.5, 0.8333, 0.4471], ["Si", 0.5, 0.3333, 0.4471], ["Si", 0.6667, 0.6667, 0.4471], ["Si", 0.8333, 0.0, 0.4471], ["Si", 0.6667, 0.1667, 0.4471], ["Si", 0.8333, 0.5, 0.4471], ["Si", 0.0, 0.8333, 0.4471], ["Si", 0.0, 0.3333, 0.4471], ["C", 1.0, 0.5, 0.4331], ["C", 0.1667, 0.8333, 0.4331], ["C", 0.0, 0.0, 0.4331], ["C", 0.1667, 0.3333, 0.4331], ["C", 0.3333, 0.6667, 0.4331], ["C", 0.3333, 0.1667, 0.4331], ["C", 0.5, 0.5, 0.4331], ["C", 0.6667, 0.8333, 0.4331], ["C", 0.5, 1.0, 0.4331], ["C", 0.6667, 0.3333, 0.4331], ["C", 0.8333, 0.6667, 0.4331], ["C", 0.8333, 0.1667, 0.4331], ["Si", 1.0, 0.5, 0.3904], ["Si", 0.1667, 0.8333, 0.3904], ["Si", 0.0, 0.0, 0.3904], ["Si", 0.1667, 0.3333, 0.3904], ["Si", 0.3333, 0.6667, 0.3904], ["Si", 0.3333, 0.1667, 0.3904], ["Si", 0.5, 0.5, 0.3904], ["Si", 0.6667, 0.8333, 0.3904], ["Si", 0.5, 1.0, 0.3904], ["Si", 0.6667, 0.3333, 0.3904], ["Si", 0.8333, 0.6667, 0.3904], ["Si", 0.8333, 0.1667, 0.3904], ["C", 0.1667, 0.6667, 0.3762], ["C", 0.3333, 0.0, 0.3762], ["C", 0.1667, 0.1667, 0.3762], ["C", 0.3333, 0.5, 0.3762], ["C", 0.5, 0.8333, 0.3762], ["C", 0.5, 0.3333, 0.3762], ["C", 0.6667, 0.6667, 0.3762], ["C", 0.8333, 0.0, 0.3762], ["C", 0.6667, 0.1667, 0.3762], ["C", 0.8333, 0.5, 0.3762], ["C", 0.0, 0.8333, 0.3762], ["C", 0.0, 0.3333, 0.3762], ["H", 0.1667, 0.6667, 0.3521], ["H", 0.3333, 0.0, 0.3521], ["H", 0.1667, 0.1667, 0.3521], ["H", 0.3333, 0.5, 0.3521], ["H", 0.5, 0.8333, 0.3521], ["H", 0.5, 0.3333, 0.3521], ["H", 0.6667, 0.6667, 0.3521], ["H", 0.8333, 0.0, 0.3521], ["H", 0.6667, 0.1667, 0.3521], ["H", 0.8333, 0.5, 0.3521], ["H", 0.0, 0.8333, 0.3521], ["H", 0.0, 0.3333, 0.3521], ["Si", 0.0006, 0.5029, 0.9996], ["Si", 0.1666, 0.83, 0.0026], ["Si", 0.9995, 0.0008, 0.0006], ["Si", 0.1684, 0.3349, 0.9981], ["Si", 0.3358, 0.6637, 0.9994], ["Si", 0.3281, 0.1614, 0.9994], ["Si", 0.5018, 0.4999, 0.9993], ["Si", 0.6704, 0.8387, 0.0001], ["Si", 0.4936, 0.0017, 0.9995], ["Si", 0.6673, 0.3317, 0.9977], ["Si", 0.8323, 0.668, 0.0017], ["Si", 0.8344, 0.1654, 0.9989], ["C", 0.1681, 0.664, 0.0142], ["C", 0.3304, 0.9985, 0.0152], ["C", 0.1656, 0.1672, 0.0135], ["C", 0.3345, 0.4989, 0.0142], ["C", 0.5003, 0.8356, 0.013], ["C", 0.4994, 0.3298, 0.0124], ["C", 0.6673, 0.6695, 0.0139], ["C", 0.8351, 0.0021, 0.0147], ["C", 0.666, 0.1649, 0.0127], ["C", 0.8325, 0.5002, 0.0136], ["C", 0.0004, 0.834, 0.0146], ["C", 0.9995, 0.3348, 0.0126], ["Si", 0.167, 0.6653, 0.0568], ["Si", 0.3331, 1.0, 0.0572], ["Si", 0.1667, 0.1671, 0.0563], ["Si", 0.3333, 0.4995, 0.0563], ["Si", 0.5001, 0.8338, 0.0562], ["Si", 0.4997, 0.3322, 0.0558], ["Si", 0.6665, 0.6672, 0.0566], ["Si", 0.8336, 0.0007, 0.0569], ["Si", 0.6664, 0.1661, 0.0559], ["Si", 0.8328, 0.4994, 0.0564], ["Si", 0.0, 0.8338, 0.0571], ["Si", 1.0, 0.3338, 0.056], ["C", 0.1667, 0.5, 0.0708], ["C", 0.3333, 0.8333, 0.0708], ["C", 0.1667, 1.0, 0.0708], ["C", 0.3333, 0.3333, 0.0708], ["C", 0.5, 0.6667, 0.0708], ["C", 0.5, 0.1667, 0.0708], ["C", 0.6667, 0.5, 0.0708], ["C", 0.8333, 0.8333, 0.0708], ["C", 0.6667, 1.0, 0.0708], ["C", 0.8333, 0.3333, 0.0708], ["C", 0.0, 0.6667, 0.0708], ["C", 0.0, 0.1667, 0.0708], ["Si", 0.1667, 0.5, 0.1134], ["Si", 0.3333, 0.8333, 0.1134], ["Si", 0.1667, 1.0, 0.1134], ["Si", 0.3333, 0.3333, 0.1134], ["Si", 0.5, 0.6667, 0.1134], ["Si", 0.5, 0.1667, 0.1134], ["Si", 0.6667, 0.5, 0.1134], ["Si", 0.8333, 0.8333, 0.1134], ["Si", 0.6667, 1.0, 0.1134], ["Si", 0.8333, 0.3333, 0.1134], ["Si", 0.0, 0.6667, 0.1134], ["Si", 0.0, 0.1667, 0.1134], ["C", 0.1667, 0.6667, 0.1276], ["C", 0.3333, 0.0, 0.1276], ["C", 0.1667, 0.1667, 0.1276], ["C", 0.3333, 0.5, 0.1276], ["C", 0.5, 0.8333, 0.1276], ["C", 0.5, 0.3333, 0.1276], ["C", 0.6667, 0.6667, 0.1276], ["C", 0.8333, 0.0, 0.1276], ["C", 0.6667, 0.1667, 0.1276], ["C", 0.8333, 0.5, 0.1276], ["C", 0.0, 0.8333, 0.1276], ["C", 0.0, 0.3333, 0.1276], ["Si", 0.1667, 0.6667, 0.1702], ["Si", 0.3333, 0.0, 0.1702], ["Si", 0.1667, 0.1667, 0.1702], ["Si", 0.3333, 0.5, 0.1702], ["Si", 0.5, 0.8333, 0.1702], ["Si", 0.5, 0.3333, 0.1702], ["Si", 0.6667, 0.6667, 0.1702], ["Si", 0.8333, 0.0, 0.1702], ["Si", 0.6667, 0.1667, 0.1702], ["Si", 0.8333, 0.5, 0.1702], ["Si", 0.0, 0.8333, 0.1702], ["Si", 0.0, 0.3333, 0.1702], ["C", 1.0, 0.5, 0.1842], ["C", 0.1667, 0.8333, 0.1842], ["C", 0.0, 0.0, 0.1842], ["C", 0.1667, 0.3333, 0.1842], ["C", 0.3333, 0.6667, 0.1842], ["C", 0.3333, 0.1667, 0.1842], ["C", 0.5, 0.5, 0.1842], ["C", 0.6667, 0.8333, 0.1842], ["C", 0.5, 1.0, 0.1842], ["C", 0.6667, 0.3333, 0.1842], ["C", 0.8333, 0.6667, 0.1842], ["C", 0.8333, 0.1667, 0.1842], ["Si", 1.0, 0.5, 0.2269], ["Si", 0.1667, 0.8333, 0.2269], ["Si", 0.0, 0.0, 0.2269], ["Si", 0.1667, 0.3333, 0.2269], ["Si", 0.3333, 0.6667, 0.2269], ["Si", 0.3333, 0.1667, 0.2269], ["Si", 0.5, 0.5, 0.2269], ["Si", 0.6667, 0.8333, 0.2269], ["Si", 0.5, 1.0, 0.2269], ["Si", 0.6667, 0.3333, 0.2269], ["Si", 0.8333, 0.6667, 0.2269], ["Si", 0.8333, 0.1667, 0.2269], ["C", 0.1667, 0.6667, 0.2411], ["C", 0.3333, 0.0, 0.2411], ["C", 0.1667, 0.1667, 0.2411], ["C", 0.3333, 0.5, 0.2411], ["C", 0.5, 0.8333, 0.2411], ["C", 0.5, 0.3333, 0.2411], ["C", 0.6667, 0.6667, 0.2411], ["C", 0.8333, 0.0, 0.2411], ["C", 0.6667, 0.1667, 0.2411], ["C", 0.8333, 0.5, 0.2411], ["C", 0.0, 0.8333, 0.2411], ["C", 0.0, 0.3333, 0.2411], ["H", 0.1667, 0.6667, 0.2652], ["H", 0.3333, 0.0, 0.2652], ["H", 0.1667, 0.1667, 0.2652], ["H", 0.3333, 0.5, 0.2652], ["H", 0.5, 0.8333, 0.2652], ["H", 0.5, 0.3333, 0.2652], ["H", 0.6667, 0.6667, 0.2652], ["H", 0.8333, 0.0, 0.2652], ["H", 0.6667, 0.1667, 0.2652], ["H", 0.8333, 0.5, 0.2652], ["H", 0.0, 0.8333, 0.2652], ["H", 0.0, 0.3333, 0.2652], ["Nb", 0.6009, 0.9455, 0.6823], ["O", 0.3049, 0.2488, 0.7653], ["O", 0.6722, 0.3445, 0.6553], ["O", 0.1761, 0.8335, 0.6544], ["O", 0.8477, 0.6796, 0.9637], ["O", 0.9426, 0.905, 0.7611], ["O", 0.4928, 0.4988, 0.654], ["Nb", 0.2256, 0.7079, 0.7735], ["O", 0.3038, 0.1254, 0.963], ["O", 0.0167, 0.5086, 0.6563], ["O", 0.6962, 0.0251, 0.9087], ["O", 0.4712, 0.6916, 0.9049], ["Nb", 0.1972, 0.2412, 0.8132], ["O", 0.063, 0.5301, 0.7821], ["Lu", 0.9064, 0.079, 0.7455], ["O", 0.1503, 0.7212, 0.7349], ["Lu", 0.2185, 0.0152, 0.7601], ["O", 0.3005, 0.3161, 0.7036], ["O", 0.9963, 0.1359, 0.9057], ["O", 0.4909, 0.5632, 0.7112], ["Lu", 0.5066, 0.8504, 0.9372], ["O", 0.5603, 0.5378, 0.7662], ["O", 0.6649, 0.4985, 0.8557], ["Nb", 0.0713, 0.2924, 0.8763], ["O", 0.5912, 0.1986, 0.8671], ["O", 0.4639, 0.4424, 0.8989], ["Nb", 0.859, 0.9898, 0.9322], ["O", 0.4446, 0.6291, 0.8427], ["O", 0.4343, 0.8216, 0.7013], ["Nb", 0.6543, 0.2056, 0.7433], ["O", 0.4651, 0.9988, 0.9623], ["Nb", 0.6856, 0.0998, 0.8682], ["O", 0.1956, 0.2181, 0.859], ["Nb", 0.5613, 0.7964, 0.8222], ["O", 0.7253, 0.3604, 0.7743], ["O", 0.5644, 0.3357, 0.7227], ["Nb", 0.1496, 0.1244, 0.6829], ["O", 0.7859, 0.1178, 0.8332], ["Lu", 0.8392, 0.3272, 0.9338], ["O", 0.7994, 0.8241, 0.9114], ["Nb", 0.739, 0.7416, 0.7508], ["O", 0.3495, 0.1199, 0.9028], ["O", 0.8239, 0.654, 0.7868], ["O", 0.3387, 0.8568, 0.9102], ["Lu", 0.4398, 0.2906, 0.869], ["O", 0.1858, 0.5011, 0.703], ["O", 0.0125, 0.1726, 0.7047], ["O", 0.1588, 0.8141, 0.9653], ["O", 0.6855, 0.8644, 0.9631], ["O", 0.4045, 0.7429, 0.7893], ["Lu", 0.9041, 0.5547, 0.7513], ["O", 0.8426, 0.1624, 0.9613], ["O", 0.1965, 0.8437, 0.7907], ["Nb", 0.3344, 0.4976, 0.6821], ["O", 0.7245, 0.8169, 0.8447], ["O", 0.1917, 0.4592, 0.8956], ["O", 0.1741, 0.3404, 0.962], ["O", 0.6868, 0.3294, 0.9613], ["Lu", 0.3515, 0.4838, 0.9344], ["Lu", 0.6501, 0.4586, 0.8078], ["Lu", 0.9022, 0.8506, 0.813], ["O", 0.0854, 0.3371, 0.8331], ["O", 0.4611, 0.0861, 0.7531], ["O", 0.8258, 0.6647, 0.6545], ["O", 0.5085, 0.9976, 0.6535], ["O", 0.7228, 0.8701, 0.7258], ["O", 0.8434, 0.3839, 0.7208], ["Lu", 0.3226, 0.7046, 0.8753], ["O", 0.8173, 0.1526, 0.6545], ["Lu", 0.2004, 0.7075, 0.6856], ["Lu", 0.9064, 0.3011, 0.802], ["O", 0.5146, 0.906, 0.8509], ["O", 0.1761, 0.3328, 0.6551], ["Nb", 0.4388, 0.3879, 0.7382], ["O", 0.1272, 0.0461, 0.8087], ["O", 0.8811, 0.2845, 0.8833], ["O", 0.5124, 0.5083, 0.9635], ["O", 0.794, 0.6388, 0.7241], ["Lu", 0.628, 0.6507, 0.8821], ["Lu", 0.6745, 0.5079, 0.6816], ["O", 0.3475, 0.6644, 0.9626], ["O", 0.9823, 0.9924, 0.9632], ["Nb", 0.9878, 0.689, 0.9385], ["O", 0.8411, 0.4353, 0.8281], ["O", 0.6945, 0.1109, 0.7092], ["O", 0.4052, 0.3289, 0.8195], ["O", 0.3056, 0.1606, 0.655], ["O", 0.655, 0.84, 0.6553], ["O", 0.7667, 0.1458, 0.7667], ["O", 0.6956, 0.8235, 0.7888], ["O", 0.051, 0.2235, 0.7821], ["Nb", 0.2916, 0.9903, 0.932], ["Nb", 0.9111, 0.5639, 0.8605], ["O", 0.8895, 0.5451, 0.9073], ["O", 0.0868, 0.8602, 0.9168], ["O", 0.1651, 0.0181, 0.7136], ["O", 0.9381, 0.7377, 0.8487], ["O", 0.9959, 0.5186, 0.9611], ["Lu", 0.9401, 0.3192, 0.6856], ["O", 0.1015, 0.6118, 0.861], ["O", 0.3297, 0.6433, 0.6537], ["O", 0.0086, 0.0085, 0.6541]]}, "definitions": "The barrier for holes is the channel's valence edge less the insulator's, and that for electrons is the insulator's conduction edge less the channel's. By our own rule, the glass's valence edge passes over one filled level for every 20 anions, which in oxides usually puts it 0.2 to 0.7 eV under the highest, and with nitrogen can put it further. Its conduction edge passes over up to as many empty levels that are spread over fewer than ten atoms.", "run_times": ["r²SCAN and HSE06 on the channel's crystal (8 atoms): 8 s on 16 vCPUs (Intel Xeon).", "melt, quench and vibrations of the glass with PET-MAD, 6 runs (102 atoms): 2,126 to 3,029 s each on 4 vCPUs (AMD EPYC).", "r²SCAN relaxation of the glass in the DFT code, 6 runs (102 atoms): 241 to 834 s each on 16 vCPUs (AMD EPYC, Intel Xeon).", "levels of the glass in the DFT code, once with HSE06 and twice with dielectric-dependent PBE0, 6 runs (102 atoms): 378 to 682 s each on 16 vCPUs (AMD EPYC, Intel Xeon).", "melt and quench of the insulator on the channel with PET-MAD, 10 runs (270 atoms): 638 to 2,855 s each on 16 vCPUs (AMD EPYC, Intel Xeon).", "r²SCAN relaxation of the stack in the DFT code, 10 runs (366 atoms): 293 to 807 s each on 16 vCPUs (AMD EPYC, Intel Xeon)."]}